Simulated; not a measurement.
{"formula": "PdInTaO6", "space_group": "P4_2nm", "property": "electric field gradients and quadrupole couplings", "method": {"name": "r²SCAN", "program": "dft", "known_error": "In our tests on 74 crystals, 83 quadrupole couplings of various elements lay typically 10% from the measured ones, and within 25% four times in five, though small ones can be far off."}, "notes": ["The gradients are for atoms at rest. Vzz is the tensor's principal value of largest size. A coupling is the size of eQVzz/h, for the isotope's tabulated quadrupole moment Q (Stone, IAEA, INDC(NDS)-0833, 2021). A site's number counts its element's sites in the structure's order.", "Spin–orbit coupling is left out, which can move the gradients at and beside In and Ta. In our tests it moved some heavy elements' by next to nothing, and Bi's in Bi₂Se₃ by over half.", "The remaining notes are on the crystal's structure and ground state.", "The gap of an oxide of Zn, Cd, In or tetravalent Sn in r²SCAN is often half the real one."], "caution": "Some of these results are doubtful; see the notes after them.", "structure": {"cell": {"a": 4.725, "c": 9.458}, "sites": [["Pd", "2a", 0, 0, 0], ["In", "2a", 0, 0, 0.3325], ["Ta", "2a", 0, 0, 0.6628], ["O", "4c", 0.182, 0.182, 0.8305], ["O", "4c", 0.2001, 0.2001, 0.1575], ["O", "4c", 0.2031, 0.2031, 0.5123]], "relaxed_in": "r²SCAN", "starting_structure": "a calculated one from the Alexandria database"}, "values": {"sites": {"Pd": {"Vzz_1e21_V_per_m2": null}, "In": {"Vzz_1e21_V_per_m2": 5.56, "asymmetry": 0.18, "Vzz_axis": "at right angles to c", "isotope": "115In", "quadrupole_coupling_size_MHz": 104, "highest_NQR_line_MHz": 17.3}, "Ta": {"Vzz_1e21_V_per_m2": -10.9, "asymmetry": 0.99, "isotope": "181Ta", "quadrupole_coupling_size_MHz": 833, "highest_NQR_line_MHz": 160}, "O1": {"Vzz_1e21_V_per_m2": 10.6, "asymmetry": 0.64, "isotope": "17O", "quadrupole_coupling_size_MHz": 6.57, "highest_NQR_line_MHz": 1.84}, "O2": {"Vzz_1e21_V_per_m2": 10.9, "asymmetry": 0.85, "isotope": "17O", "quadrupole_coupling_size_MHz": 6.73, "highest_NQR_line_MHz": 1.82}, "O3": {"Vzz_1e21_V_per_m2": 10.8, "asymmetry": 0.73, "isotope": "17O", "quadrupole_coupling_size_MHz": 6.71, "highest_NQR_line_MHz": 1.86}}}, "ground_state": {"method": "r²SCAN", "program": "dft", "energy_above_hull_meV_per_atom": 87, "magnetic_order": "none"}, "notes_on_the_results": {"notes": ["In 10²¹ V/m², Vzz comes out as +1.37 (asymmetry 0.04) at Pd. That isn't given as a value, since it's what is left of large parts that cancel, on which our codes have disagreed.", "By Löwdin's projections, In's p orbital along the axis of Vzz holds 0.37 electrons, and the two across it 0.41 each on average. These counts move charge from anions to cations, so they compare only between sites with like neighbours, and to about 0.03 electron. In our tests an imbalance of under 0.2 electron followed the gradient poorly.", "Where the asymmetry is near 1, Vzz's sign and axis say little."]}, "run_times": {"this_property": ["r²SCAN single point with electric field gradients (18 atoms, 192 k-points): 23 s on 4 vCPUs (AMD EPYC).", "r²SCAN single point (18 atoms, 192 k-points): 28 s on 4 vCPUs (AMD EPYC).", "Together these used 3.4 vCPU-minutes."]}}